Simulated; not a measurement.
{"formula": "Ca2InRuO6", "space_group": "P2_1/c", "property": "lattice thermal conductivity", "of": {"temperature_K": 600}, "method": {"name": "the phonons' Boltzmann equation with three-phonon, four-phonon and isotope scattering but none by spins, and wave-like tunnelling between branches, on forces from r²SCAN", "program": "The DFT code, phono3py 4.13 and FourPhonon 1.3, with our own scripts for the force constants", "known_error": "In our test of r²SCAN near 300 K on 7 crystals with such strongly damped phonons, it was typically a factor of 1.4 from the measured value, and mostly too low. None of those was a metal or a magnet, or held hydrogen."}, "notes": ["The crystal is taken as perfectly ordered, and any mixing of its elements on one kind of site, as in a solid solution, would usually lower the conductivity, and greatly if their masses differ widely.", "The conductivity is a mean over directions, for the perfect lattice as it is at 0 K, whether or not that survives to this temperature.", "The force constants were fitted to the forces in 36 randomly displaced supercells, with Born charges found by perturbation theory with PBEsol+U, on the crystal as relaxed in that, with a U of 3.5 eV on Ru.", "The strongest bonds set the cubic forces' share, which says little of a loosely held atom.", "The carriers' medians are weighted by the heat that each mode carries, and that of the free path needn't be the product of the other two. These medians follow whichever modes still carry the heat, so more scattering can raise them.", "Branches are counted from the lowest at each wavevector.", "The phonons' mesh has 315 wavevectors, and a listed mode's share of the heat is that of all its equivalent wavevectors together. The modes nearest Γ also stand for the longer waves that the mesh misses, so their shares, and those of the lowest frequencies, depend on the mesh. The four-phonon rates are sampled at random, so the lifetime and share of a mode that is scattered mostly that way can be far off.", "Tunnelling between branches is in the conductivity, and is left out of the shares of the heat and of the medians.", "An element's sites are numbered in the order in which the structure lists them.", "The heat capacity and the diffusivity too are the vibrations' alone.", "Wavevectors q are in the reciprocal axes of the conventional cell.", "The remaining notes are on the crystal's structure and ground state.", "r²SCAN can choose the wrong magnetic order, or give one to a crystal that really has none."], "caution": "Some of these results are doubtful; see the notes after them.", "values": {"conductivity_W_per_m_K": 2.7, "conductivity_by_axis_W_per_m_K": {"a": 2.6, "b": 2.6, "c": 2.6}, "principal_conductivities_W_per_m_K": [2.6, 2.6, 2.9], "isotopically_pure_conductivity_W_per_m_K": 2.7, "conductivity_in_100_nm_grains_W_per_m_K": 2.3, "conductivity_by_axis_within_one_100_nm_grain_W_per_m_K": {"a": 2.3, "b": 2.3, "c": 2.3}, "frequency_below_which_heat_is_carried_in_100_nm_grains_cm-1": {"50%": 79, "90%": 246}, "percent_of_heat_by_the_lowest_three_branches_in_100_nm_grains": 68, "lattice_thermal_diffusivity_mm2_per_s": 0.85, "isochoric_heat_capacity_MJ_per_m3_K": 3.2, "heat_carriers": {"median_free_path_nm": 15, "median_speed_km_per_s": 3.4, "median_lifetime_ps": 3.8, "percent_of_heat_capacity_that_carries_half_the_heat": 0.44}, "frequency_below_which_heat_is_carried_cm-1": {"50%": 67, "90%": 212}, "percent_of_heat_by_frequency_cm-1": {"0 to 50": 25, "50 to 100": 49, "100 to 150": 10, "150 to 200": 5, "200 to 250": 3, "250 to 300": 2, "300 to 350": 1, "350 to 400": 1, "over 400": 4}, "percent_of_heat_by_branch": {"1": 26, "2": 22, "3": 27, "4": 4, "5": 2, "6": 1, "7 to 60": 18}, "modes_that_carry_the_most_heat": [{"branch": 3, "at": "q = (1/9, 0, 0)", "equivalent_wavevectors": 2, "frequency_cm-1": 54, "speed_km_per_s": 6.4, "lifetime_ps": 11, "percent_of_heat": 4.3}, {"branch": 3, "at": "q = (0, 1/7, 0)", "equivalent_wavevectors": 2, "frequency_cm-1": 60, "speed_km_per_s": 7.0, "lifetime_ps": 6.4, "percent_of_heat": 3.4}, {"branch": 3, "at": "q = (1/9, 0, −1/5)", "equivalent_wavevectors": 2, "frequency_cm-1": 52, "speed_km_per_s": 6.5, "lifetime_ps": 8.6, "percent_of_heat": 3.4}, {"branch": 3, "at": "q = (0, 0, 1/5)", "equivalent_wavevectors": 2, "frequency_cm-1": 60, "speed_km_per_s": 6.9, "lifetime_ps": 6.8, "percent_of_heat": 3.1}, {"branch": 3, "at": "q = (0, 1/7, 1/5)", "equivalent_wavevectors": 4, "frequency_cm-1": 84, "speed_km_per_s": 6.5, "lifetime_ps": 4.0, "percent_of_heat": 2.9}, {"branch": 3, "at": "q = (1/9, 1/7, −1/5)", "equivalent_wavevectors": 4, "frequency_cm-1": 79, "speed_km_per_s": 6.4, "lifetime_ps": 3.9, "percent_of_heat": 2.8}, {"branch": 1, "at": "q = (1/9, 0, −1/5)", "equivalent_wavevectors": 2, "frequency_cm-1": 29, "speed_km_per_s": 3.6, "lifetime_ps": 20, "percent_of_heat": 2.5}, {"branch": 3, "at": "q = (1/9, 1/7, 0)", "equivalent_wavevectors": 4, "frequency_cm-1": 83, "speed_km_per_s": 6.7, "lifetime_ps": 3.2, "percent_of_heat": 2.5}], "heat_capacity_weighted_anharmonic_linewidth_percent_of_frequency": 5.3, "cubic_forces_at_classical_thermal_displacements_percent_of_harmonic": 22, "four_phonon_percent_of_heat_carrying_phonons_scattering": 15, "tunnelling_percent_of_conductivity": 28}, "structure": {"cell": {"a": 5.462, "b": 5.677, "c": 9.534, "beta": 124.8}, "sites": [["Ca", "4e", 0.2644, 0.0587, 0.7486], ["In", "2a", 0, 0, 0], ["Ru", "2d", 0.5, 0, 0.5], ["O", "4e", 0.1575, 0.039, 0.2628], ["O", "4e", 0.2611, 0.6884, 0.0516], ["O", "4e", 0.3756, 0.2138, 0.0585]], "relaxed_in": "r²SCAN", "starting_structure": "a calculated one from the Alexandria database"}, "ground_state": {"method": "r²SCAN", "program": "dft", "energy_above_hull_meV_per_atom": 0, "magnetic_order": "antiferromagnetic"}, "notes_on_the_results": {"notes": ["The direction of the lowest principal value lies 27° from a.", "The forces are those of the antiferromagnetic state that was calculated, at 0 K. Its spins then have less symmetry than the crystal, so the fit averages the force constants over their domains, and misses the harmonic forces by 0.2%. Heat that the spins carry is left out, and so is their scattering of phonons. That scattering would lower the lattice's part, above all where the spins are disordered. In our test at 300 K, MnF₂, MnO and MnTe, and NiO and Fe₂O₃ with a U, came out at 0.7 to 1.4 times their measured conductivities, but Cr₂O₃ at 3.4 times.", "The conductivity would be 15% higher without four-phonon scattering, and unchanged in the relaxation-time approximation.", "Our own correction for the longest sound waves, which phono3py's mesh samples poorly, gives 14% of the conductivity.", "The grains' walls are taken to scatter every phonon. The conductivity in grains includes 0.76 W/(m K) of tunnelling, which was calculated again with the walls' scattering added to the modes' widths. The values by axis within one grain include tunnelling.", "Tunnelling isn't calculated again for the mean values without four-phonon scattering and with one isotope of each element, but is held at 0.76 W/(m K).", "By the fitted force constants, the lowest optical mode at Γ is 100 cm⁻¹, with 32% of its kinetic energy on In, 25% on O (13% on O2 and 11% on O3), 25% on Ru and 17% on Ca; and the lowest mode of the waves that double the cell, at q = (0, 0, 1/2), is 69 cm⁻¹, moving the atoms mostly along a, with 34% of its kinetic energy on In, 24% on O, 23% on Ru and 19% on Ca. A mode can be low because its atoms are heavy, so these shares needn't show which atom is held most loosely.", "At 600 K its phonons are strongly damped. Heat then also shifts their frequencies, which is left out, and can change the value by a third or more.", "A separate calculation of its harmonic spectrum, by frozen waves, found no imaginary mode at its own wavevectors.", "The remaining notes are on the crystal's structure and ground state.", "Without a U, the gap in r²SCAN of a compound with moments on an open d shell can be several times too narrow.", "The ground state leaves out spin–orbit coupling, which is strong on Ru, and can change or remove the moments, and with them the order and any gap."]}, "run_times": {"this_property": ["Drawing of randomly displaced supercells: 3 s on 4 vCPUs (AMD EPYC).", "r²SCAN single point, 40 runs (spin-polarised): from 45 s (120 atoms, 6 k-points) to 6.2 min (200 atoms, 12 k-points) on 16 vCPUs (AMD EPYC), summing to 61 min.", "PBEsol+U single point, 2 runs (40 atoms, spin-polarised): 11 s (24 k-points) and 35 s (90 k-points) on 16 vCPUs (AMD EPYC).", "PBEsol+U relaxation (40 atoms, 24 k-points, spin-polarised, 5 steps): 23 s on 16 vCPUs (AMD EPYC).", "PBEsol+U single point with band energies, 2 runs (40 atoms, 90 k-points, spin-polarised): 64 s (bands at 33 k-points) and 91 s (bands at 93 k-points) on 16 vCPUs (AMD EPYC).", "PBEsol+U DFPT permittivity and Born charges with their ground state (40 atoms, 48 k-points, further k-points of its own for the field's response, spin-polarised): 3.2 min on 16 vCPUs (AMD EPYC).", "phono3py and FourPhonon, phonon Boltzmann transport with three-phonon scattering and randomly sampled four-phonon processes, after a fit of force constants to given forces (20 atoms, 315 three-phonon q-points): 5.4 min on 16 vCPUs (Intel Xeon).", "Together these used 20 vCPU-hours."]}}